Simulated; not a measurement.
{"material": "Zr₃Co on 4H-SiC(000-1)", "family": "contacts to silicon carbide", "design": {"semiconductor": "4H-SiC", "face": "(000-1)", "contact": "Zr3Co"}, "name": "Zr₃Co on 4H-SiC(000-1)", "semiconductor": "4H-SiC", "semiconductor_face": "(000-1)", "contact": "Zr3Co", "contact_structure": "relaxed from COD 1524752", "contact_space_group": "Cmcm", "spin": "collinear, started from parallel moments", "terminating_element": null, "segregated_element": null, "method": "Periodic cells of alternating semiconductor and contact, each with two interfaces and its own orientation of the contact, which takes the strain. The learned potential PET-MAD chose each cell's endings and arrangement. Our DFT code then relaxed all but the semiconductor's middle in r²SCAN (PAW, 480 eV). A barrier joins r²SCAN's Fermi level to the bulk's HSE06 band edges through the electrostatic potential in that middle, with spin–orbit coupling in the valence edge. It is the named face's, and the interface energy is the mean of that face's and the opposite one's. The interface energy is against the bulk semiconductor and the strained contact, whose strain energy is r²SCAN's, at the chemical potentials given, which are in the middle of any range that is left free, and against the pure element for any added atoms. What any stress in that crystal adds to their difference is taken out. The comparison with measurements doesn't test that strain energy. The interface energy with no reservoir has each cell at the potentials that favour it least, of those that the two crystals allow. A relaxation has settled once its forces are under 0.12 eV/Å and the next step promises under 0.03 eV, or once they are under 0.35 eV/Å and two steps have gained under 0.03 eV.", "check_against_measurements": {"summary": "This method failed its comparison with measurements on such contacts. Against 8 published barriers of cleanly laid or reacted contacts on bare 6H-SiC, it was 0.39 eV off (root mean square), and 0.18 eV too high on average. Seven more, on oxygen-covered 3C-SiC, were 0.71 eV too low. Over all 15, the difference between two contacts was 0.51 eV off, which is worse than the 0.41 eV of predicting none, and had the right sign in only 12 of 23 pairs that differ by 0.2 eV or more. Most compounds, and interface energies, are unchecked. The calculated gaps are 0.11 to 0.14 eV under the measured ones in Hara's thesis (Kyoto University). So these values are this method's, and aren't known to be a real contact's.", "properties": {}}, "notes": ["on this polar face the barrier is rough, as the potential's slope in the semiconductor's middle is followed in a straight line to the face", "every interface is clean and at 0 K; the search lets the outer 3 to 4 Å of each crystal mix, which for a reactive metal can take up most or all of the contact, as that may be only 11 Å thick", "the search is short and can miss the lowest arrangement, and the barriers have no image lowering or band bending", "the k-mesh is shifted to leave out the zone's centre, so states at a band's very edge aren't sampled; a negative barrier means that the Fermi level lies in the band, and its size is rough", "VASP supplied the band edges' small steps from the k-mesh to the true extrema, and the spin–orbit shift", "the search could add or remove outer atoms, so the element that meets the contact needn't be the one that usually ends this face"], "caution": "Some of these results are doubtful; see the notes after them.", "electron_barrier_eV": 0.88, "hole_barrier_eV": 2.26, "hse06_band_gap_eV": 3.14, "interface_energy_J_per_m2": 0.59, "interface_energy_with_no_reservoir_J_per_m2": 0.68, "values_are": "means over the cells", "cells_without_a_result": 0, "barrier_standard_error_eV": 0.27, "barrier_standard_error_is": "from the 0.27 eV by which such a contact's cells usually scatter", "chemical_potentials_against_the_elements_eV": {"Si": -0.36, "C": -0.36, "Zr": -0.1, "Co": -0.3}, "cells": [{"contact_face": "(001)", "contact_strains_percent": [-1.5, -4.0], "area_angstrom2": 65.5, "formula": "C72Co17Si73Zr55", "electron_barrier_eV": 0.88, "hole_barrier_eV": 2.26, "interface_energy_J_per_m2": 0.59, "rough_electron_barrier_at_the_opposite_face_eV": 1.05, "k_mesh": [4, 4, 1], "largest_force_eV_per_angstrom": 0.126, "relaxation_settled": true, "thickest_mixed_layer_angstrom": 2.1, "contact_atoms": 72, "contact_atoms_over_3.6_angstrom_from_the_semiconductors": 51, "structure_from_the_learned_potential": {"lattice_angstrom": [[6.152, 0.0, 0.0], [0.0, 10.655, 0.0], [-1.807, -3.173, 43.612]], "species": ["Zr", "Zr", "Zr", "Zr", "Co", "Co", "Co", "Co", "Si", "Zr", "Zr", "Zr", "Zr", "Zr", "Zr", "Zr", "Co", "Si", "Si", "Si", "Si", "Si", "Si", "Si", "Si", "C", "C", "C", "C", "C", "C", "C", "C", "Si", "Si", "Si", "Si", "Si", "Si", "Si", "Si", "C", "C", "C", "C", "C", "C", "C", "C", "Si", "Si", "Si", "Si", "Si", "Si", "Si", "Si", "C", "C", "C", "C", "C", "C", "C", "C", "Si", "Si", "Si", "Si", "Si", "Si", "Si", "Si", "C", "C", "C", "C", "C", "C", "C", "C", "Si", "Si", "Si", "Si", "Si", "Si", "Si", "Si", "C", "C", "C", "C", "C", "C", "C", "C", "Si", "Si", "Si", "Si", "Si", "Si", "Si", "Si", "C", "C", "C", "C", "C", "C", "C", "C", "Si", "Si", "Si", "Si", "Si", "Si", "Si", "Si", "C", "C", "C", "C", "C", "C", "C", "C", "Si", "Si", "Si", "Si", "Si", "Si", "Si", "Si", "C", "C", "C", "C", "C", "C", "C", "C", "Si", "Si", "Si", "Si", "Si", "Si", "Si", "Si", "C", "C", "C", "C", "C", "C", "C", "C", "Zr", "Zr", "Zr", "Zr", "Zr", "Zr", "Zr", "Zr", "Co", "Co", "Co", "Co", "Zr", "Zr", "Zr", "Zr", "Zr", "Zr", "Zr", "Zr", "Zr", "Zr", "Zr", "Zr", "Co", "Co", "Co", "Co", "Zr", "Zr", "Zr", "Zr", "Zr", "Zr", "Zr", "Zr", "Zr", "Zr", "Zr", "Zr", "Zr", "Zr", "Zr", "Zr", "Co", "Co", "Co", "Co", "Zr", "Zr", "Zr", "Zr", "Zr", "Zr", "Zr", "Zr"], "cartesian_positions_angstrom": [[3.732, 1.912, -15.201], [5.714, 7.672, -15.156], [2.577, 7.611, -15.156], [0.813, 2.466, -15.143], [4.166, 9.909, -14.742], [2.803, 4.528, -14.717], [1.127, 9.934, -14.725], [0.546, 5.226, -14.56], [5.067, 3.838, -13.939], [4.793, 1.014, -12.566], [1.67, 0.85, -12.592], [3.134, 8.911, -12.509], [4.58, 6.14, -12.565], [0.04, 8.917, -12.489], [2.906, 3.532, -12.449], [1.493, 6.192, -12.504], [6.108, 3.552, -11.898], [3.12, 0.016, -10.377], [4.603, 2.685, -10.353], [4.633, 7.974, -10.375], [0.029, 0.006, -10.359], [1.559, 7.997, -10.362], [-0.013, 5.304, -10.361], [1.472, 2.647, -10.334], [3.062, 5.333, -10.343], [4.643, 0.908, -9.772], [3.103, 8.884, -9.786], [1.564, 0.879, -9.762], [0.013, 8.878, -9.781], [3.038, 3.545, -9.773], [4.611, 6.202, -9.773], [1.52, 6.216, -9.769], [6.124, 3.555, -9.704], [3.085, 8.885, -7.88], [4.626, 0.897, -7.868], [0.005, 8.882, -7.877], [1.549, 0.888, -7.862], [3.064, 3.553, -7.866], [4.61, 6.214, -7.866], [1.53, 6.217, -7.867], [6.143, 3.554, -7.833], [3.073, 7.107, -7.27], [4.62, 9.772, -7.269], [1.544, 9.765, -7.266], [3.083, 1.778, -7.257], [6.146, 7.107, -7.263], [4.601, 4.441, -7.254], [0.009, 1.775, -7.253], [1.532, 4.445, -7.253], [3.075, 7.106, -5.355], [4.615, 9.77, -5.355], [3.079, 1.778, -5.349], [4.609, 4.442, -5.347], [-0.001, 7.106, -5.352], [1.54, 9.766, -5.354], [0.003, 1.775, -5.347], [1.538, 4.442, -5.346], [4.612, 6.218, -4.729], [0.0, 8.881, -4.73], [4.615, 0.889, -4.727], [-0.002, 3.554, -4.727], [1.538, 6.218, -4.73], [3.078, 8.88, -4.731], [1.541, 0.887, -4.728], [3.074, 3.552, -4.725], [4.614, 6.215, -2.832], [0.0, 8.879, -2.832], [4.614, 0.888, -2.832], [0.0, 3.552, -2.832], [1.538, 6.215, -2.832], [3.076, 8.879, -2.832], [1.538, 0.888, -2.832], [3.076, 3.552, -2.832], [6.152, 5.327, -2.209], [1.538, 7.991, -2.209], [0.0, 0.0, -2.209], [1.538, 2.664, -2.209], [3.076, 5.327, -2.209], [4.614, 7.991, -2.209], [3.076, 10.655, -2.209], [4.614, 2.664, -2.209], [6.152, 5.327, -0.315], [1.538, 7.991, -0.315], [0.0, 0.0, -0.315], [1.538, 2.664, -0.315], [3.076, 5.327, -0.315], [4.614, 7.991, -0.315], [3.076, 10.655, -0.315], [4.614, 2.664, -0.315], [4.614, 6.215, 0.315], [0.0, 8.879, 0.315], [4.614, 0.888, 0.315], [0.0, 3.552, 0.315], [1.538, 6.215, 0.315], [3.076, 8.879, 0.315], [1.538, 0.888, 0.315], [3.076, 3.552, 0.315], [4.614, 6.215, 2.203], [0.0, 8.879, 2.203], [4.614, 0.888, 2.203], [0.0, 3.552, 2.203], [1.538, 6.215, 2.203], [3.076, 8.879, 2.203], [1.538, 0.888, 2.203], [3.076, 3.552, 2.203], [3.076, 7.103, 2.826], [4.614, 9.767, 2.826], [3.076, 1.776, 2.826], [4.614, 4.44, 2.826], [0.0, 7.103, 2.826], [1.538, 9.767, 2.826], [0.0, 1.776, 2.826], [1.538, 4.44, 2.826], [3.076, 7.102, 4.718], [4.613, 9.767, 4.718], [3.076, 1.775, 4.717], [4.614, 4.439, 4.718], [0.0, 7.103, 4.718], [1.537, 9.767, 4.718], [0.0, 1.775, 4.717], [1.538, 4.439, 4.718], [4.614, 6.215, 5.355], [-0.001, 8.878, 5.355], [4.614, 0.888, 5.355], [0.0, 3.55, 5.356], [1.538, 6.215, 5.355], [3.075, 8.878, 5.356], [1.538, 0.888, 5.355], [3.076, 3.55, 5.356], [3.078, 3.549, 7.232], [4.612, 6.212, 7.232], [6.148, 8.877, 7.232], [4.613, 0.884, 7.233], [1.538, 0.884, 7.233], [0.002, 3.55, 7.232], [3.072, 8.876, 7.232], [1.537, 6.212, 7.233], [-0.0, -0.003, 7.861], [3.075, -0.004, 7.861], [6.15, 5.325, 7.861], [3.075, 5.324, 7.861], [1.54, 2.66, 7.866], [4.617, 2.66, 7.866], [1.533, 7.988, 7.866], [4.61, 7.988, 7.866], [6.147, 10.64, 9.746], [3.072, 10.64, 9.746], [0.006, 5.313, 9.746], [3.081, 5.313, 9.746], [4.616, 2.679, 9.75], [1.54, 2.679, 9.75], [1.536, 8.007, 9.75], [4.612, 8.007, 9.75], [4.617, 6.204, 10.382], [1.541, 6.204, 10.382], [4.611, 0.877, 10.382], [1.536, 0.877, 10.382], [0.014, 3.559, 10.399], [3.09, 3.559, 10.399], [6.138, 8.887, 10.4], [3.062, 8.887, 10.4], [0.045, 7.088, 12.083], [3.121, 7.088, 12.083], [6.108, 1.762, 12.083], [3.032, 1.762, 12.083], [4.699, 4.459, 12.278], [1.623, 4.459, 12.278], [4.532, 9.785, 12.28], [1.457, 9.785, 12.28], [3.813, 5.836, 14.346], [0.738, 5.836, 14.346], [2.344, 0.511, 14.346], [5.42, 0.511, 14.346], [2.226, 7.914, 14.743], [0.858, 2.587, 14.743], [3.934, 2.587, 14.743], [5.302, 7.913, 14.743], [3.879, 10.254, 16.227], [0.803, 10.254, 16.227], [5.36, 4.927, 16.231], [2.284, 4.927, 16.232], [3.817, 7.352, 17.438], [0.741, 7.352, 17.438], [5.418, 2.024, 17.438], [2.342, 2.023, 17.439], [3.867, 1.079, 19.242], [0.789, 1.079, 19.242], [5.37, 6.406, 19.24], [2.294, 6.405, 19.24], [3.846, 4.358, 19.174], [0.769, 4.358, 19.174], [5.395, 9.686, 19.175], [2.319, 9.687, 19.175], [3.834, 7.368, 21.008], [0.76, 7.368, 21.011], [5.405, 2.048, 21.016], [2.33, 2.041, 21.012], [3.863, 10.188, 22.081], [0.789, 10.188, 22.08], [5.376, 4.865, 22.088], [2.305, 4.851, 22.088], [3.864, 2.544, 23.938], [0.802, 2.564, 23.895], [5.376, 7.867, 23.9], [2.303, 7.867, 23.931], [3.816, 5.803, 23.861], [0.776, 5.806, 23.862], [5.413, 0.516, 23.848], [2.322, 0.489, 23.858], [3.846, 10.177, 25.602], [0.748, 10.23, 25.657], [5.368, 4.932, 25.665], [2.298, 4.832, 25.708], [3.826, 7.368, 26.835], [0.685, 7.32, 26.72], [5.576, 2.098, 26.704], [2.588, 1.931, 27.2]]}, "structure_relaxed_in_r2scan": {"lattice_angstrom": [[6.152, 0.0, 0.0], [0.0, 10.655, 0.0], [-2.105, -2.709, 43.871]], "species": ["Zr", "Zr", "Zr", "Zr", "Co", "Co", "Co", "Co", "Si", "Zr", "Zr", "Zr", "Zr", "Zr", "Zr", "Zr", "Co", "Si", "Si", "Si", "Si", "Si", "Si", "Si", "Si", "C", "C", "C", "C", "C", "C", "C", "C", "Si", "Si", "Si", "Si", "Si", "Si", "Si", "Si", "C", "C", "C", "C", "C", "C", "C", "C", "Si", "Si", "Si", "Si", "Si", "Si", "Si", "Si", "C", "C", "C", "C", "C", "C", "C", "C", "Si", "Si", "Si", "Si", "Si", "Si", "Si", "Si", "C", "C", "C", "C", "C", "C", "C", "C", "Si", "Si", "Si", "Si", "Si", "Si", "Si", "Si", "C", "C", "C", "C", "C", "C", "C", "C", "Si", "Si", "Si", "Si", "Si", "Si", "Si", "Si", "C", "C", "C", "C", "C", "C", "C", "C", "Si", "Si", "Si", "Si", "Si", "Si", "Si", "Si", "C", "C", "C", "C", "C", "C", "C", "C", "Si", "Si", "Si", "Si", "Si", "Si", "Si", "Si", "C", "C", "C", "C", "C", "C", "C", "C", "Si", "Si", "Si", "Si", "Si", "Si", "Si", "Si", "C", "C", "C", "C", "C", "C", "C", "C", "Zr", "Zr", "Zr", "Zr", "Zr", "Zr", "Zr", "Zr", "Co", "Co", "Co", "Co", "Zr", "Zr", "Zr", "Zr", "Zr", "Zr", "Zr", "Zr", "Zr", "Zr", "Zr", "Zr", "Co", "Co", "Co", "Co", "Zr", "Zr", "Zr", "Zr", "Zr", "Zr", "Zr", "Zr", "Zr", "Zr", "Zr", "Zr", "Zr", "Zr", "Zr", "Zr", "Co", "Co", "Co", "Co", "Zr", "Zr", "Zr", "Zr", "Zr", "Zr", "Zr", "Zr"], "cartesian_positions_angstrom": [[3.752, 1.32, -15.057], [6.073, 7.272, -15.372], [2.873, 7.182, -15.319], [0.922, 2.257, -15.231], [4.491, 9.352, -14.837], [2.836, 4.153, -14.963], [1.526, 9.592, -14.743], [0.605, 4.937, -14.579], [5.023, 3.554, -14.11], [4.738, 1.043, -12.418], [1.612, 0.926, -12.481], [3.096, 8.945, -12.623], [4.657, 6.058, -12.804], [0.007, 8.921, -12.61], [2.903, 3.503, -12.497], [1.495, 6.145, -12.618], [6.162, 3.588, -12.024], [3.103, -0.0, -10.388], [4.604, 2.722, -10.348], [4.621, 7.954, -10.449], [0.023, -0.026, -10.377], [1.538, 7.991, -10.421], [-0.026, 5.325, -10.4], [1.464, 2.693, -10.343], [3.075, 5.36, -10.395], [4.638, 0.909, -9.777], [3.088, 8.872, -9.785], [1.549, 0.895, -9.769], [-0.003, 8.861, -9.774], [3.04, 3.578, -9.759], [4.608, 6.217, -9.737], [1.525, 6.226, -9.77], [6.12, 3.582, -9.662], [3.081, 8.878, -7.894], [4.623, 0.897, -7.882], [-0.0, 8.873, -7.887], [1.545, 0.89, -7.877], [3.064, 3.567, -7.867], [4.608, 6.221, -7.864], [1.532, 6.224, -7.881], [6.14, 3.566, -7.82], [3.069, 7.114, -7.248], [4.616, 9.773, -7.264], [1.54, 9.768, -7.264], [3.079, 1.786, -7.259], [6.148, 7.109, -7.244], [4.598, 4.453, -7.227], [0.006, 1.778, -7.244], [1.533, 4.457, -7.233], [3.075, 7.108, -5.353], [4.615, 9.769, -5.362], [3.08, 1.778, -5.358], [4.606, 4.439, -5.342], [-0.002, 7.106, -5.351], [1.54, 9.773, -5.361], [0.0, 1.774, -5.352], [1.538, 4.446, -5.346], [4.611, 6.216, -4.718], [0.001, 8.885, -4.725], [4.613, 0.889, -4.722], [-0.0, 3.553, -4.718], [1.536, 6.221, -4.717], [3.075, 8.884, -4.725], [1.54, 0.894, -4.722], [3.07, 3.551, -4.714], [4.614, 6.215, -2.832], [0.0, 8.879, -2.832], [4.614, 0.888, -2.832], [0.0, 3.552, -2.832], [1.538, 6.215, -2.832], [3.076, 8.879, -2.832], [1.538, 0.888, -2.832], [3.076, 3.552, -2.832], [6.152, 5.327, -2.209], [1.538, 7.991, -2.209], [0.0, 0.0, -2.209], [1.538, 2.664, -2.209], [3.076, 5.327, -2.209], [4.614, 7.991, -2.209], [3.076, 10.655, -2.209], [4.614, 2.664, -2.209], [6.152, 5.327, -0.315], [1.538, 7.991, -0.315], [0.0, 0.0, -0.315], [1.538, 2.664, -0.315], [3.076, 5.327, -0.315], [4.614, 7.991, -0.315], [3.076, 10.655, -0.315], [4.614, 2.664, -0.315], [4.614, 6.215, 0.315], [0.0, 8.879, 0.315], [4.614, 0.888, 0.315], [0.0, 3.552, 0.315], [1.538, 6.215, 0.315], [3.076, 8.879, 0.315], [1.538, 0.888, 0.315], [3.076, 3.552, 0.315], [4.614, 6.215, 2.203], [0.0, 8.879, 2.203], [4.614, 0.888, 2.203], [0.0, 3.552, 2.203], [1.538, 6.215, 2.203], [3.076, 8.879, 2.203], [1.538, 0.888, 2.203], [3.076, 3.552, 2.203], [3.076, 7.103, 2.826], [4.614, 9.767, 2.826], [3.076, 1.776, 2.826], [4.614, 4.44, 2.826], [0.0, 7.103, 2.826], [1.538, 9.767, 2.826], [0.0, 1.776, 2.826], [1.538, 4.44, 2.826], [3.076, 7.103, 4.72], [4.615, 9.767, 4.72], [3.075, 1.776, 4.72], [4.616, 4.439, 4.72], [0.001, 7.098, 4.72], [1.536, 9.766, 4.72], [0.0, 1.772, 4.72], [1.537, 4.437, 4.72], [4.612, 6.214, 5.353], [-0.001, 8.873, 5.351], [4.611, 0.888, 5.353], [-0.0, 3.546, 5.352], [1.54, 6.212, 5.352], [3.076, 8.878, 5.352], [1.539, 0.886, 5.352], [3.077, 3.551, 5.353], [3.077, 3.55, 7.24], [4.615, 6.213, 7.242], [6.151, 8.876, 7.239], [4.613, 0.884, 7.242], [1.536, 0.883, 7.242], [0.002, 3.549, 7.24], [3.074, 8.878, 7.239], [1.538, 6.211, 7.241], [-0.002, -0.006, 7.858], [3.075, -0.004, 7.857], [6.153, 5.322, 7.857], [3.078, 5.324, 7.856], [1.54, 2.659, 7.865], [4.615, 2.661, 7.864], [1.536, 7.987, 7.865], [4.611, 7.989, 7.865], [6.14, 10.643, 9.75], [3.065, 10.643, 9.75], [0.012, 5.316, 9.75], [3.087, 5.316, 9.75], [4.616, 2.68, 9.76], [1.54, 2.68, 9.76], [1.536, 8.007, 9.761], [4.612, 8.007, 9.761], [4.621, 6.205, 10.384], [1.546, 6.205, 10.384], [4.606, 0.878, 10.384], [1.53, 0.878, 10.384], [0.01, 3.562, 10.415], [3.085, 3.562, 10.415], [6.142, 8.89, 10.416], [3.067, 8.89, 10.416], [0.022, 7.096, 12.082], [3.099, 7.096, 12.081], [6.13, 1.769, 12.081], [3.053, 1.769, 12.08], [4.724, 4.478, 12.292], [1.649, 4.478, 12.293], [4.504, 9.805, 12.294], [1.428, 9.805, 12.293], [3.583, 5.75, 14.361], [0.508, 5.75, 14.364], [2.583, 0.419, 14.357], [5.66, 0.417, 14.36], [2.112, 7.886, 14.74], [0.979, 2.557, 14.738], [4.055, 2.556, 14.737], [5.188, 7.887, 14.741], [3.976, 10.254, 16.39], [0.9, 10.253, 16.392], [5.266, 4.928, 16.39], [2.191, 4.929, 16.387], [3.748, 7.381, 17.476], [0.673, 7.379, 17.475], [5.496, 2.05, 17.468], [2.421, 2.051, 17.472], [3.914, 1.135, 19.321], [0.832, 1.14, 19.319], [5.332, 6.459, 19.323], [2.258, 6.455, 19.326], [3.822, 4.384, 19.264], [0.744, 4.383, 19.26], [5.425, 9.723, 19.266], [2.348, 9.724, 19.27], [3.825, 7.414, 21.151], [0.748, 7.421, 21.143], [5.42, 2.085, 21.161], [2.346, 2.078, 21.157], [3.856, 10.243, 22.172], [0.79, 10.247, 22.164], [5.375, 4.906, 22.14], [2.309, 4.889, 22.154], [3.86, 2.604, 24.07], [0.782, 2.616, 24.054], [5.382, 7.956, 24.024], [2.309, 7.95, 24.059], [3.833, 5.885, 23.95], [0.796, 5.891, 23.952], [5.4, 0.554, 24.005], [2.289, 0.535, 24.033], [3.818, 10.235, 25.762], [0.701, 10.285, 25.902], [5.402, 4.983, 25.738], [2.327, 4.937, 25.824], [3.865, 7.462, 27.005], [0.757, 7.362, 26.803], [5.453, 2.161, 26.815], [2.445, 2.02, 27.234]]}}], "notes_on_the_results": {"notes": ["in its cell the two crystals have mixed, so the interface isn't abrupt: the barrier there is that of the mixed layer found, and not of the contact's own crystal and face, and the interface energy includes the heat of that reaction, as far as this thin cell and short search let it go", "the search could add or remove atoms at the chemical potentials given, as if from a reservoir, and the interface energy includes what that gained; had the two crystals been their only source, with pure elements left over, the same cells would give 0.68 J/m², or less if those elements reacted in turn", "the learned potential has no spin; in r²SCAN the moments were started parallel, and some may have turned over; no other start was tried, though another order may lie lower, and the real crystal may be antiferromagnetic or nonmagnetic"]}, "run_times": ["structure search with the learned potential PET-MAD (217 atoms): 755 s on 16 vCPUs (Intel Xeon).", "r²SCAN relaxation in our DFT code (217 atoms): 2,367 s on 16 vCPUs (AMD EPYC).", "r²SCAN single point in our DFT code (217 atoms): 1,664 s on 60 vCPUs (AMD EPYC).", "r²SCAN relaxation of the bulk contact, strained and unstrained, in our DFT code (8 atoms): 1,647 s on 4 vCPUs (Intel Xeon)."]}